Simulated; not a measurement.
{"formula": "CdInPS", "space_group": "R3m", "property": "doping limits", "method": {"name": "r²SCAN+rVV10 supercells of the charged native defects, at one k-point, corrected for their size, and set against HSE06's band edges", "program": "VASP 6.6.1, with our DFT code for the band edges and the permittivity, and pydefect 0.10.1 for the correction", "known_error": "Where two crystals' limits differed by 0.75 eV or more, the one with the lower value had reached the higher measured carrier density in 26 of 26 p-type pairs, mostly against three oxides, and 36 of 47 n-type ones, and in wide gaps the limits can be too hopeful by 0.7 eV or more."}, "notes": ["The limits are from vacancies of Cd, In, P and S; interstitial Cd, In, P and S; the antisites S on P, S on Cd, S on In, P on Cd, P on In, Cd on S, Cd on P, In on S, In on Cd, P on S, Cd on In and In on P. Net charges are in brackets, with any spin. With its electrons paired, each is taken at its usual charges, or, if it has none, at growing charges of both signs, up to one that is too great for it, and beyond 4 only as far as its ions' full charges lead. Unpaired electrons are tried where one of those states has a level for them. A listed state needn't be the defect's stable one anywhere in the gap, and at a high charge may include carriers that the host traps beside it. The supercell has 48 atoms, and its images lie 11.0 Å apart. There, at one mean-value k-point, away from Γ, VASP relaxed 115 defect structures with PBEsol, and then, with r²SCAN+rVV10, each defect's best at each charge that it held. A relaxation stops, often at its first step in the second functional, once it is predicted to gain under 4 meV more in the first or 8 meV in the second, and that gain is counted. One that runs out of steps may have up to 50 meV left. The size correction (after Kumagai and Oba) uses a static permittivity of 10.6 to 10.8 by axis.", "A limit is the Fermi level at which the first of these native defects costs nothing, and says nothing of whether a dopant dissolves or is shallow.", "The remaining notes are on the crystal's structure and ground state.", "The gap in r²SCAN+rVV10 is typically 20 to 30% too narrow, by our tests."], "values": {"host_band_gap_eV": 1.58, "p_type_limit_above_valence_band_eV": 0.44, "n_type_limit_below_conduction_band_eV": -0.36, "growth_for_these_limits": "the best for each doping"}, "structure": {"cell": {"a": 4.148, "c": 20.371}, "sites": [["Cd", "3a", 0, 0, 0], ["In", "3a", 0, 0, 0.4966], ["P", "3a", 0, 0, 0.1242], ["S", "3a", 0, 0, 0.6208]], "relaxed_in": "r²SCAN+rVV10", "starting_structure": "a calculated one, made by putting other elements into a structure from the Materials Project or the Crystallography Open Database and relaxing it with the learned potential PET-OMat"}, "ground_state": {"method": "r²SCAN+rVV10", "program": "our DFT code", "energy_above_hull_meV_per_atom": 12, "magnetic_order": "none"}, "notes_on_the_results": {"notes": ["Aligned by the mean electrostatic potential, HSE06's valence-band top lies 0.25 eV below r²SCAN+rVV10's, and its conduction-band bottom 0.19 eV above r²SCAN+rVV10's, whose gap is 1.14 eV with the supercell's settings. The chemical potentials are bounded by the crystal's competing phases, calculated in our DFT code with r²SCAN+rVV10 at 0 K. Any lower form of its own formula is ignored. These energies put the crystal 12 meV per atom above its competing phases of other formulas, which is within the functional's error, so it is taken as level with them, which narrows the chemical potentials' range or fixes them.", "p-type limit: 0.44 eV, counted from the valence-band top into the gap. With the Fermi level there, In on Cd (+) costs nothing. This is with chemical potentials, counted from the elements at 0 K, of −0.04 eV for Cd, −0.46 eV for In, −0.24 eV for P and −1.53 eV for S, in equilibrium with solid CdS from the Materials Project, solid InP from the Materials Project, solid CdP₂ from the Materials Project and solid Cd₃P₂ from the Materials Project.", "In that growth, with the Fermi level at the valence-band top, the formation energies, in the order in which the donors would pin it, are −0.44 eV for In on Cd (+), −0.38 eV for S on P (+), −0.07 eV for interstitial Cd (2+), 0.34 eV for the S vacancy (2+), 0.37 eV for Cd on S (2+), 0.38 eV for P on In (2+), 0.72 eV for interstitial In (3+), 0.76 eV for In on S (3+), 0.89 eV for Cd on S (3+, spin 1/2), 1.52 eV for Cd on S (4+), 1.22 eV for the P vacancy (3+), 1.32 eV for Cd on P (3+), 2.77 eV for In on S (5+), 3.14 eV for Cd on P (5+), 1.94 eV for interstitial P (3+), 2.03 eV for P on Cd (3+), 1.46 eV for interstitial In (2+, spin 1/2), 1.53 eV for In on S (2+, spin 1/2), 1.55 eV for Cd on P (2+, spin 1/2), 1.68 eV for the P vacancy (2+, spin 1/2), 2.23 eV for interstitial P (2+, spin 1/2), 2.37 eV for P on Cd (2+, spin 1/2), 1.32 eV for P on In (+, spin 1/2), 1.44 eV for Cd on S (+, spin 1/2), 4.61 eV for S on In (3+), 1.77 eV for the P vacancy (+), 3.76 eV for S on In (2+, spin 1/2), 1.92 eV for In on S (+), 2.06 eV for interstitial P (+), 2.13 eV for Cd on P (+), 2.36 eV for interstitial In (+), 4.77 eV for S on Cd (2+), 2.49 eV for P on Cd (+), 3.56 eV for S on In (+) and 4.48 eV for S on Cd (+, spin 1/2). Where a defect costs more at a greater charge, by these energies it never takes that charge with the Fermi level in the gap. In on Cd (+) has 1 P at 2.51 Å and 3 S at 2.51 Å, where Cd had 1 P at 2.53 Å and 3 S at 2.57 Å.", "n-type limit: −0.36 eV, counted from the conduction-band bottom into the gap, and so inside the band. Only with the Fermi level there would P on S (−) cost nothing. This is with chemical potentials, counted from the elements at 0 K, of −0.23 eV for Cd, −0.08 eV for In, −0.63 eV for P and −1.34 eV for S, in equilibrium with solid CdS from the Materials Project, solid InP from the Materials Project, solid InS from the Materials Project and solid CdIn₂S₄ from the Materials Project.", "In that growth, with the Fermi level at the conduction-band bottom, the formation energies, in the order in which the acceptors would pin it, are 0.36 eV for P on S (−), 0.41 eV for Cd on In (−), 1.25 eV for the Cd vacancy (2−), 2.65 eV for the P vacancy (3−), 2.88 eV for the In vacancy (3−), 2.11 eV for the S vacancy (2−), 2.23 eV for the P vacancy (2−, spin 1/2), 2.24 eV for In on P (2−), 4.03 eV for Cd on P (3−), 4.38 eV for In on S (3−), 3.07 eV for the In vacancy (2−, spin 1/2), 3.42 eV for In on S (2−, spin 1/2), 6.91 eV for Cd on S (4−), 3.47 eV for Cd on P (2−, spin 1/2), 5.43 eV for Cd on S (3−, spin 1/2), 1.86 eV for the S vacancy (−, spin 1/2), 3.78 eV for interstitial S (2−), 1.89 eV for the P vacancy (−), 1.92 eV for In on Cd (−), 3.92 eV for Cd on S (2−), 5.99 eV for interstitial P (3−), 2.14 eV for In on P (−, spin 1/2), 5.39 eV for interstitial P (2−, spin 1/2), 2.95 eV for In on S (−), 2.96 eV for interstitial P (−), 2.98 eV for Cd on P (−), 3.41 eV for Cd on S (−, spin 1/2) and 3.97 eV for interstitial S (−, spin 1/2). Where a defect costs more at a greater charge, by these energies it never takes that charge with the Fermi level in the gap. P on S (−) has 1 In at 2.47 Å and 3 Cd at 2.49 Å, where S had 1 In at 2.53 Å and 3 Cd at 2.57 Å.", "S on Cd (4+), S on Cd (3+), Cd on P (4+) and In on S (4+) are left out, since each doesn't hold that charge here, and takes electrons from the valence band or from distant atoms. Whether a defect holds a charge was tested only in PBEsol or r²SCAN, so a state that is left out might be held with the Fermi level between r²SCAN's band edge and HSE06's. A hole or an electron in a wide orbital that is made of a band's own states is taken to move with that band's edge from r²SCAN to HSE06. The formation energies above include that change, which is 0.37 eV for Cd on S (4−), 0.19 eV for Cd on S (3−, spin 1/2) and 0.37 eV for In on Cd (−)."]}, "run_times": {"this_property": ["Our DFT code, r²SCAN single point, 2 runs (4 atoms): 5 s (108 k-points) and 9 s (392 k-points) on 4 vCPUs (AMD EPYC).", "Our DFT code, r²SCAN single point with band energies, 2 runs (4 atoms, 108 k-points): 5 s (bands at 3 k-points) and 8 s (bands at 68 k-points) on 4 vCPUs (AMD EPYC).", "Our DFT code, HSE06 single point (4 atoms, 196 k-points): 12 s on 16 vCPUs (AMD EPYC).", "Our DFT code, r²SCAN single point with band energies (4 atoms, 196 k-points, bands at 4 k-points): 5 s on 4 vCPUs (AMD EPYC 9R45).", "Our DFT code, r²SCAN DFPT Γ-point phonons, permittivity and Born charges with their ground state (4 atoms, 256 k-points, 864-point k-mesh for the density and further k-points of its own for the field's response): 62 s on 4 vCPUs (Intel Xeon 6975P-C).", "pydefect, finite-size charge corrections, 178 runs: 2 to 5 s each on 4 vCPUs, summing to 7.8 min.", "Its runs, timed or not, include those on the perfect crystal, and any on an element, but not those behind its hull of competing phases."]}}